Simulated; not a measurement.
{"formula": "MnGeO", "space_group": "Cm", "property": "plasma frequency and Fermi velocity", "method": {"name": "r²SCAN", "program": "The DFT code and BoltzTraP2 26.3.1", "known_error": "In our tests on 28 metals, its plasma frequencies missed the measured ones by 13% in the median and were mostly too high, most of all in the magnets Fe and FeSn, at 1.7 and 2.6 times the measured."}, "notes": ["BoltzTraP2 interpolated the bands from 14088 irreducible k-points. The sums over the Fermi surface are at 300 K, without spin–orbit coupling. The plasma frequency is Drude's, unscreened. All electrons are taken to have one mean free path λ, which isn't calculated. Correlations that make electrons heavier are left out.", "These are the figures of the magnetic order that is given, and can change much with that order.", "The remaining notes are on the crystal's structure and ground state.", "Without a U, r²SCAN can turn an insulating oxide or halide with moments into a metal.", "r²SCAN can give a metal moments that are too large, or that the real one lacks, and can choose the wrong order.", "r²SCAN's large moments on Mn made several metals' volumes over 5% too large in our tests."], "caution": "The crystal's structure or ground state is in some doubt; see the notes after the results.", "values": {"plasma_frequency_eV": 4.34, "rms_fermi_velocity_1e5_m_per_s": 6.61, "resistivity_times_mean_free_path_1e-16_ohm_m2": 19.3, "lowest_plasma_frequency_eV": 0.89, "highest_plasma_frequency_eV": 5.6, "resistivity_times_mean_free_path_along_best_axis_1e-16_ohm_m2": 13.0, "resistivity_times_mean_free_path_along_worst_axis_1e-16_ohm_m2": 245}, "structure": {"cell": {"a": 13.21, "b": 2.889, "c": 5.336, "beta": 114.36}, "sites": [["Mn", "2a", 0, 0, 0], ["Mn", "2a", 0.3542, 0, 0.3685], ["Ge", "2a", 0.6441, 0, 0.4902], ["Ge", "2a", 0.6831, 0, 0.0133], ["O", "2a", 0.4874, 0, 0.2545], ["O", "2a", 0.8968, 0, 0.6237]], "relaxed_in": "r²SCAN", "starting_structure": "a calculated one from the Alexandria database"}, "ground_state": {"method": "r²SCAN", "program": "dft", "energy_above_hull_meV_per_atom": 292, "magnetic_order": "antiferromagnetic"}, "notes_on_the_results": {"notes": ["The plasma frequency is 5.60 eV along c, 4.94 along b and 0.89 normal to the bc plane, with a root mean square of 4.34. On their own k-mesh, these sums have 0.26 states per eV and atom at the Fermi level.", "The resistivity times λ is 13.0 × 10⁻¹⁶ Ω m² along b, 13.4 along c and 245 normal to the bc plane, with a harmonic mean of 19.3.", "The remaining notes are on the crystal's structure and ground state.", "Another structure of this formula, one from Alexandria in space group Imm2, lies 12 meV per atom below the crystal.", "In its magnetic order, a distortion strains the crystal by up to 0.3% and shifts atoms by up to 0.03 Å, which is averaged out in the structure that is given."]}, "run_times": {"this_property": ["r²SCAN single point with band energies, 30 runs (12 atoms, 560 k-points, spin-polarised): from 29 s (bands at 226 k-points) to 3.5 min (bands at 880 k-points) on 16 vCPUs, summing to 64 min.", "BoltzTraP2, band interpolation and Boltzmann transport, 3 runs (12 atoms, 8 bands): from 8 s (226 irreducible k-points) to 14 s (1,735 irreducible k-points) on 4 vCPUs (AMD EPYC), summing to 33 s.", "BoltzTraP2, band interpolation and Boltzmann transport, 2 runs (12 atoms, 8 bands): 44 s (4,694 irreducible k-points) and 9.0 min (14,088 irreducible k-points) on 32 vCPUs.", "Together these used 22 vCPU-hours."]}}